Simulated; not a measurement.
{"formula": "Mg2ZnSb2", "space_group": "P3m1", "property": "lattice thermal conductivity", "of": {"temperature_K": 600}, "method": {"name": "the phonons' Boltzmann equation with three-phonon, four-phonon and isotope scattering, and wave-like tunnelling between branches, on forces from r²SCAN", "program": "The DFT code, phono3py 4.13 and FourPhonon 1.3, with our own scripts for the force constants", "known_error": "In our tests near 300 K, some in PBEsol, crystals that were too anharmonic for this method or had imaginary modes came out at 0.3 to 4 times the measured value."}, "notes": ["Mg and Zn are ordered here on sites with like surroundings, over which a real sample may mix them at random. The conductivity is the ordered model's. Scattering by disorder is left out, so the disordered alloy's may be several times lower, above all where it mixes unlike masses.", "An element's sites are numbered in the order in which the structure lists them.", "Wavevectors q are in the reciprocal axes of the conventional cell.", "The values leave out spin–orbit coupling.", "The remaining notes are on the crystal's structure and ground state.", "With spin–orbit coupling a gap in r²SCAN is usually too narrow, so it needn't be nearer the real one than the gap without."], "caution": "Some of these results are doubtful; see the notes after them.", "values": {"conductivity_W_per_m_K": null}, "structure": {"cell": {"a": 4.437, "c": 7.246}, "sites": [["Mg", "1a", 0, 0, 0], ["Mg", "1b", "1/3", "2/3", 0.3668], ["Zn", "1c", "2/3", "1/3", 0.7526], ["Sb", "1a", 0, 0, 0.6124], ["Sb", "1c", "2/3", "1/3", 0.1493]], "relaxed_in": "r²SCAN", "starting_structure": "a calculated one from the Materials Project"}, "ground_state": {"method": "r²SCAN", "program": "dft", "energy_above_hull_meV_per_atom": 19, "magnetic_order": "none"}, "notes_on_the_results": {"notes": ["The conductivity isn't settled, since in displacements as large as thermal motion's at 600 K the cubic forces are 37.1% of the harmonic ones, and we trust force constants of the lattice at rest only up to 30%. The fitted force constants give no imaginary phonon.", "Its phonons' widths are on average 17.3% of their frequencies, counting none as over 100%, where we trust this perturbation theory only up to 8%. Without four-phonon scattering, whose calculated rates are unsure once they are so high, the mean width would be 10.7%. The solution itself came to 0.70 W/(m K), as a mean over directions. That and the figures below may be far off, and count as no values. In our tests, crystals that were too anharmonic mostly came out at 0.4 to 0.9 times their measured conductivities, but CuI at 4 times. The force constants were fitted to the forces in 166 randomly displaced supercells, without the long-range forces of Born charges, for which the crystal's gap in r²SCAN is too narrow.", "By direction, the solution came to 0.79 W/(m K) in the plane of a and b, and 0.52 along c.", "The heat capacity is 1.66 MJ/(m³ K). In displacements as large as classical thermal motion's, the cubic forces are 37% of the harmonic ones. The strongest bonds set that figure, which says little of a loosely held atom. Over all the modes, most of which carry little heat, the phonons' widths are on average 17.3% of their frequencies, and would be 10.7% without four-phonon scattering. Four-phonon collisions make 28% of the scattering of those that carry the heat.", "Half of the heat is carried by phonons below 45 cm⁻¹, and nine tenths below 86, in a spectrum that reaches 275 and whose widest gap runs from 220 to 242. Half is carried by free paths of over 3.5 nm, in modes that hold 2.1% of the heat capacity. Half is carried by phonons that are faster than 2.0 km/s, and half by those that live longer than 1.6 ps. These medians follow whichever modes still carry the heat, so more scattering can raise them.", "By frequency, in steps of 20 cm⁻¹ from zero, the shares of the heat are 8, 35, 32, 13, 3, 2 and 2%, with 5% above 140. By branch, counted from the lowest at each wavevector, the first 6 carry 23, 33, 24, 5, 6 and 1%, and the other 9 together 8%.", "These are the 8 modes with the largest shares of the heat on this mesh of 2,601 wavevectors, each with its number of equivalent wavevectors, its frequency, speed and lifetime, and their joint share: branch 3 at q = (1/17, 0, 0), ×6, 22 cm⁻¹, 4.1 km/s, 11 ps, 5.3%; branch 2 at q = (1/17, 0, 0), ×6, 11 cm⁻¹, 2.1 km/s, 20 ps, 2.6%; branch 2 at q = (1/17, 1/17, 0), ×6, 20 cm⁻¹, 2.2 km/s, 16 ps, 1.7%; branch 1 at q = (1/17, 0, 1/9), ×6, 15 cm⁻¹, 2.0 km/s, 14 ps, 1.5%; branch 3 at q = (0, 1/17, 1/9), ×6, 28 cm⁻¹, 3.8 km/s, 3.8 ps, 1.4%; branch 2 at q = (0, 1/17, 1/9), ×6, 17 cm⁻¹, 2.3 km/s, 8.3 ps, 1.2%; branch 3 at q = (1/17, 1/17, 0), ×6, 36 cm⁻¹, 3.6 km/s, 4.0 ps, 1.2%; branch 3 at q = (0, 0, 1/9), ×2, 21 cm⁻¹, 4.0 km/s, 6.5 ps, 1.1%. The modes nearest Γ also stand for the longer waves that the mesh misses, so their shares, and those of the lowest frequencies, depend on the mesh. The four-phonon rates are sampled at random, so the lifetime and share of a mode that is scattered mostly that way can be far off.", "It would be 29% higher without four-phonon scattering, the same with one isotope of each element, and the same by relaxation times, which treat every collision as resisting the flow. Tunnelling between modes gives 32% of it, or 0.22 W/(m K), which is left out of the shares of the heat above. Our own correction for the longest sound waves, which phono3py's mesh samples poorly, gives 5% of the conductivity. In grains of 100 nm, whose walls scatter every phonon, it is 0.67 W/(m K), or 96% as much. That includes 0.22 W/(m K) of tunnelling, which was calculated again with the walls' scattering added to the modes' widths. Of the heat in those grains, tunnelling aside, half is carried below 47 cm⁻¹ and nine tenths below 89, and the lowest three branches carry 79%. With tunnelling, the conductivity within such a grain is 0.75 W/(m K) along a, 0.75 along b and 0.50 along c. Tunnelling isn't calculated again for the mean values without four-phonon scattering and with one isotope of each element, but is held at 0.22 W/(m K).", "By the fitted force constants, the lowest optical mode at Γ is 61 cm⁻¹, moving the atoms mostly perpendicular to c, with 80% of its kinetic energy on Sb (40% on Sb1 and 40% on Sb2) and 11% on Mg; and the lowest mode of the waves that double the cell, at L, is 25 cm⁻¹, moving the atoms mostly perpendicular to c, with 68% of its kinetic energy on Sb (35% on Sb2 and 33% on Sb1), 19% on Zn and 14% on Mg. Under 40 cm⁻¹ the fit can be off by tens of cm⁻¹, and can hide a weak instability. A mode can be low because its atoms are heavy, so these shares needn't show which atom is held most loosely.", "At 600 K its phonons are strongly damped. Heat then also shifts their frequencies, which is left out, and can change the value by a third or more.", "A separate calculation of its harmonic spectrum, by frozen waves, found no imaginary mode at its own wavevectors.", "The remaining notes are on the crystal's structure and ground state.", "Learned potentials relaxed some other structures of this formula and put them higher, and DFT didn't calculate them, so one may still be lower.", "In r²SCAN, a gap as narrow as this crystal's is often half the real one, or less."]}, "run_times": {"this_property": ["Drawing of randomly displaced supercells: 1 s on 4 vCPUs (AMD EPYC).", "r²SCAN single point, 160 runs: from 8 s (20 atoms, 36 k-points) to 38 s (30 atoms, 4×4×4 k-mesh) on 16 vCPUs (AMD EPYC), summing to 41 min.", "r²SCAN single point, 10 runs (20 atoms, 3×3×3 k-mesh): 22 to 27 s each on 4 vCPUs (AMD EPYC), summing to 4.1 min.", "phono3py and FourPhonon, phonon Boltzmann transport with three-phonon scattering and randomly sampled four-phonon processes, after a fit of force constants to given forces (5 atoms, 2,601 three-phonon q-points): 3.3 min on 16 vCPUs (Intel Xeon).", "Together these used 12 vCPU-hours."]}}